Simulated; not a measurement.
{"formula": "BaTe", "space_group": "Fm-3m", "property": "Bader charges", "method": {"name": "r²SCAN+rVV10, with Bader's analysis of the density", "program": "our DFT code", "known_error": "In our tests on over 100 crystals, our DFT code's and VASP's mean charges of an element differed by 0.01 e in the median, and by about 0.3 e at most, in perchlorates, where our DFT code's match a calculation with all the electrons."}, "notes": ["A Bader charge is not an oxidation state: in a salt it's usually smaller, and in an alloy it also counts how the atoms share the space.", "Our own script averages the atoms' charges, and gives any maximum of the density on a bond between two like atoms of a non-metal or metalloid to those atoms.", "The values leave out spin–orbit coupling.", "The remaining notes are on the crystal's structure and ground state.", "The gap in r²SCAN+rVV10 is typically 20 to 30% too narrow, by our tests.", "With spin–orbit coupling a gap in r²SCAN+rVV10 is usually too narrow, so it needn't be nearer the real one than the gap without."], "structure": {"cell": {"a": 7.016}, "sites": [["Ba", "4a", 0, 0, 0], ["Te", "4b", 0.5, 0.5, 0.5]], "relaxed_in": "r²SCAN+rVV10", "starting_structure": "a measured one from the Crystallography Open Database"}, "values": {"mean_charges_e": {"Ba": 1.42, "Te": -1.42}, "mean_basin_volumes_Å3": {"Ba": 29.8, "Te": 56.5}}, "ground_state": {"method": "r²SCAN+rVV10", "program": "our DFT code", "energy_above_hull_meV_per_atom": 0, "magnetic_order": "none"}, "run_times": {"this_property": ["Our DFT code, r²SCAN+rVV10 single point with Bader charges (2 atoms, 432 k-points): 3 s on 4 vCPUs (AMD EPYC)."]}}